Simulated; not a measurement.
{"formula": "HfAu3", "space_group": "Pmmn", "property": "relaxed structure and ground state", "method": {"name": "PBE0", "program": "dft", "in_general": "The crystal is relaxed with density functional theory in a plane-wave PAW code, using PBE0, a hybrid functional with a quarter of exact exchange, with spin. DFT starts from a learned potential's guess (PET-MAD or PET-OMat) where that lies near the starting structure, and from the starting structure too where the guess goes far. A few collinear magnetic orders are tried wherever a moment survives, and the relaxation keeps the starting symmetry unless such an order lowers it. All this is at 0 K, for perfectly ordered crystals, without zero-point energy, spin–orbit coupling, a Hubbard U or long-range dispersion forces. Here r²SCAN relaxes each crystal first and searches its magnetic orders. PBE0 then relaxes it again on a coarser k-mesh, and its energy is corrected to the usual mesh by the change that r²SCAN shows between the two. In HSE06, where we tested it, that leaves an error of about 2 meV per atom in an insulator, and up to 20 in a metal. Where both functionals give a crystal no moments and a gap of over 0.15 eV, and r²SCAN shows that the coarser mesh displaces its structure, that is corrected in the same way."}, "notes": ["PBE0 began from r²SCAN's result, and ran on a coarser k-mesh. Its energy is corrected to the usual mesh by the change that r²SCAN shows between the two, which in a metal leaves it uncertain by 5 to 20 meV per atom."], "structure": {"origin_choice": 2, "cell": {"a": 4.855, "b": 6.04, "c": 4.912}, "sites": [["Hf", "2a", 0.25, 0.25, 0.1585], ["Au", "2b", 0.25, 0.75, 0.1559], ["Au", "4e", 0.25, 0.5022, 0.6625]], "relaxed_in": "PBE0", "starting_structure": "a calculated one from the Materials Project", "before_relaxation": {"space_group": "Pmmn", "origin_choice": 2, "cell": {"a": 4.835, "b": 6.029, "c": 4.912}, "sites": [["Hf", "2a", 0.25, 0.25, 0.1597], ["Au", "2b", 0.25, 0.75, 0.1541], ["Au", "4e", 0.25, 0.5019, 0.6632]]}}, "values": {"volume_Å3_per_atom": 18.0, "density_g_per_cm3": 17.74, "formation_energy_eV_per_atom": -0.488, "band_gap_eV": 0.0, "magnetic_order": "none"}, "notes_on_the_results": {"notes": ["Relaxed HfAu₃: space group Pmmn, 8 atoms in the primitive cell, 18.00 Å³ per atom, 17.74 g/cm³", "Neighbours: Hf has 12 Au at 2.87 to 3.02 Å [anticuboctahedron]. Au1 has 8 Au (2 at 2.85, 2 at 2.90 and 4 at 3.00 Å) and 4 Hf (2 at 2.88 and 2 at 3.02 Å) [anticuboctahedron]. Au2 has 8 Au at 2.85 to 3.05 Å and 4 Hf (1 at 2.87, 1 at 2.91 and 2 at 2.98 Å) [anticuboctahedron].", "Formation energy: −0.488 eV per atom, from hcp Hf (space group P6_3/mmc) and fcc Au (space group Fm-3m).", "Magnetism: no moments. No lower state with moments came from a search in r²SCAN.", "r²SCAN had relaxed the crystal to 17.96 Å³ per atom.", "Band gap (PBE0): none, so it is a metal."]}, "run_times": {"this_calculation": ["r²SCAN single point, 12 runs (8 atoms): from 6 s (100 k-points) to 23 s (200 k-points, spin-polarised, light settings) on 4 vCPUs (AMD EPYC), summing to 2.8 min.", "r²SCAN single point, 4 runs (16 atoms, spin-polarised, light settings): from 13 s (108 k-points) to 17 s (120 k-points) on 16 vCPUs (AMD EPYC), summing to 62 s.", "r²SCAN relaxation (8 atoms, 240 k-points, 5 steps): 11 s on 16 vCPUs (AMD EPYC).", "PBE0 relaxation (8 atoms, 100 k-points, 4 steps): 2.6 min on 16 vCPUs (AMD EPYC).", "Together these used 72 vCPU-minutes."]}}